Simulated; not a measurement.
{"formula": "CaScO(AsO4)", "space_group": "C2/c", "property": "Seebeck coefficient against doping and temperature", "of": {"carriers": "holes"}, "method": {"name": "Boltzmann equation at a constant relaxation time, on HSE06's bands with spin–orbit coupling", "program": "The DFT code and BoltzTraP2 26.3.1", "known_error": "In our only tests with gaps over 1 eV in r²SCAN, on three oxides and TiCoSb, whose gaps reach 2.2 eV, it fell short of all 14 measured coefficients, typically by a third. Our tests had bands that were fitted to HSE06's levels at fewer k-points."}, "notes": ["Each mass is that of one parabolic band with as many holes and the same conductivity or Seebeck coefficient.", "While one sign of carrier conducts, the coefficient depends on how the relaxation time changes with energy, and not on its length. The second set of values has scattering in proportion to the density of states, which in doped crystals missed measurements by more, nearly always falling short, and sometimes had the wrong sign.", "Doping only moves the Fermi level in the static crystal's bands, which is crude at 10²¹ per cm³. Phonon drag and polarons are left out, and whether the crystal can be so doped or so heated isn't calculated.", "The remaining notes are on the crystal's structure and ground state.", "The gap in r²SCAN is typically 20 to 30% too narrow, by our tests."], "caution": "Some of these results are doubtful; see the notes after them.", "values": {"net_doping_per_cm3": [1e+18, 1e+19, 1e+20, 1e+21], "seebeck_coefficient_microvolt_per_K": {"300 K": [722, 523, 329, 147], "600 K": [796, 597, 399, 204], "900 K": [826, 627, 429, 230]}, "seebeck_coefficient_with_scattering_by_density_of_states_microvolt_per_K": {"300 K": [625, 428, 239, 100], "600 K": [746, 548, 352, 170], "900 K": [797, 598, 401, 208]}, "seebeck_coefficient_by_axis_microvolt_per_K": {"best conducting": {"300 K": [723, 525, 330, 146], "600 K": [796, 597, 399, 204], "900 K": [825, 627, 428, 230]}, "second": {"300 K": [721, 523, 332, 167], "600 K": [801, 603, 405, 208], "900 K": [837, 638, 440, 242]}, "third": {"300 K": [653, 455, 264, 128], "600 K": [783, 584, 388, 205], "900 K": [831, 633, 435, 241]}}, "conductivity_over_relaxation_time_1e18_per_ohm_m_s": {"300 K": [0.016, 0.16, 1.6, 14], "600 K": [0.012, 0.12, 1.2, 11], "900 K": [0.01, 0.1, 0.99, 9.4]}, "conductivity_over_relaxation_time_by_axis_1e18_per_ohm_m_s": {"best conducting": {"300 K": [0.046, 0.46, 4.5, 41], "600 K": [0.035, 0.35, 3.5, 33], "900 K": [0.029, 0.28, 2.8, 27]}, "second": {"300 K": [0.0013, 0.013, 0.13, 1.1], "600 K": [0.001, 0.01, 0.1, 0.98], "900 K": [0.00087, 0.0087, 0.086, 0.83]}, "third": {"300 K": [0.0013, 0.013, 0.12, 0.67], "600 K": [0.00071, 0.0071, 0.069, 0.61], "900 K": [0.00056, 0.0056, 0.056, 0.53]}}, "fermi_level_below_the_valence_band_top_eV": {"300 K": [-0.14, -0.08, -0.02, 0.05], "600 K": [-0.36, -0.24, -0.12, 0.01], "900 K": [-0.59, -0.41, -0.23, -0.04]}, "conductivity_mass_in_electron_masses": {"300 K": [1.7, 1.7, 1.8, 2.0], "600 K": [2.3, 2.3, 2.3, 2.5], "900 K": [2.8, 2.8, 2.8, 3.0]}, "seebeck_mass_in_electron_masses": {"300 K": [5.8, 5.9, 5.9, 5.9], "600 K": [5.2, 5.2, 5.2, 5.0], "900 K": [4.4, 4.4, 4.3, 4.1]}, "highest_power_factor_over_relaxation_time_1e10_W_per_m_K2_s": {"300 K": 31, "600 K": 47, "900 K": 50}, "doping_at_that_power_factor_per_cm3": {"300 K": 8e+20, "600 K": 1e+21, "900 K": 1e+21}, "seebeck_coefficient_at_that_power_factor_microvolt_per_K": {"300 K": 167, "600 K": 204, "900 K": 230}, "gap_of_these_bands_eV": 4.85}, "structure": {"cell": {"a": 6.837, "b": 9.097, "c": 7.242, "beta": 112.54}, "sites": [["Ca", "4e", 0, 0.3233, 0.25], ["Sc", "4a", 0, 0, 0], ["As", "4e", 0, 0.6745, 0.25], ["O", "4e", 0, 0.0846, 0.25], ["O", "8f", 0.1122, 0.2187, 0.6254], ["O", "8f", 0.1711, 0.4393, 0.9204]], "relaxed_in": "r²SCAN", "starting_structure": "a calculated one from the Alexandria database"}, "ground_state": {"method": "r²SCAN", "program": "dft", "energy_above_hull_meV_per_atom": 24, "magnetic_order": "none"}, "notes_on_the_results": {"notes": ["HSE06's levels were calculated at every k-point. A rough fit to them, from r²SCAN's bands, served only to choose the first of those k-points.", "The bands have a gap of 4.85 eV, against a gap of 3.68 eV in r²SCAN with spin–orbit coupling.", "Within 0.3 eV of their top, the valence bands have maxima at Γ (one valley) and at the zone-boundary point k = (0, 1, 0) (one valley, 0.06 eV lower). Here k is in the reciprocal axes of the conventional cell. Valleys with a barrier of under 15 meV between them count as one. Where two bands cross, the interpolation can make the crossing look like a valley.", "The sums count the calculated bands' states within 1.2 eV of the band edges, with BoltzTraP2's limit on the Fermi function's argument (fd._FD_XMAX) set to 60. For the second set, our script finds the mean squared velocity at each energy in bins of 0.005 meV, on up to eight randomly shifted k-meshes.", "BoltzTraP2 interpolated the bands from 401 k-points that symmetry leaves distinct, and misses further points near the edges by about 1 meV. As a check, the sums were repeated with those further points in the interpolation, with other random shifts. That changes the given tables of Seebeck coefficients and conductivities by 1% or less, with a coefficient's size taken as at least 86 μV/K and at most 500.", "The values without an axis are for grains of all orientations side by side. In so low a symmetry the axes are the conductivity's principal ones, which are found anew at each doping and temperature. It can conduct under 5% as well along the second and along the third as it does at best, so the coefficient there is of little use.", "The highest power factor is sought among the dopings of 10¹⁷ to 10²¹ per cm³ that give the coefficient the carriers' own sign, and leave the Fermi level within 0.5 eV of the gap. At 600 and 900 K it is still rising at one of those limits."]}, "run_times": {"this_property": ["r²SCAN+SOC single point with band energies, 9 runs (16 atoms, 48 k-points): from 9 s (bands at 13 k-points) to 57 s (bands at 90 k-points) on 16 vCPUs, summing to 3.9 min.", "Gaussian-process model of a hybrid's correction to the bands, 3 runs: 2 s each on 4 vCPUs (AMD EPYC), summing to 6 s.", "HSE06+SOC single point with band energies, 2 runs (16 atoms, 3×3×3 k-mesh, light settings): 71 s (bands at 12 k-points) and 2.1 min (bands at 18 k-points) on 16 vCPUs.", "HSE06+SOC single point with band energies, 6 runs (16 atoms, 3×3×3 k-mesh, light settings): from 7.6 min to 21 min (both of those: bands at 81 k-points) on 16 vCPUs (Intel Xeon), summing to 78 min.", "BoltzTraP2, band interpolation and Boltzmann transport, 2 runs (16 atoms, 6 bands): 18 s (429 irreducible k-points) and 23 s (401 irreducible k-points) on 4 vCPUs (AMD EPYC).", "BoltzTraP2, band interpolation and search for valleys (16 atoms, 6 bands, 401 irreducible k-points): 6 s on 4 vCPUs (AMD EPYC).", "Together these used 23 vCPU-hours."]}}